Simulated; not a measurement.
{"formula": "Mg2Sn2As3P", "space_group": "C2", "property": "point defect", "of": {"defect": "Sb on Sn's site"}, "method": {"name": "r²SCAN+rVV10 supercell at one k-point, searched from several starting structures in PBEsol, corrected for its size, and set against HSE06's band edges", "program": "VASP 6.6.1, with our DFT code for the band edges and the permittivity, and pydefect 0.10.1 for the correction", "known_error": "Twenty donors' levels were 0.15 eV from measured ones on average, but the seven deeper than 0.1 eV were 0.4 off and the worst 1.4; formation energies were 0.5 eV off for Schottky and Frenkel pairs, nearly all in halides, and a like calculation of neutral oxygen vacancies was 0.8 eV off."}, "notes": ["Charges from +1 to −1 were calculated, in a supercell of 48 atoms whose images lie 11.2 Å apart. There, at one mean-value k-point, away from Γ, VASP relaxed nine defect structures with PBEsol, and then, with r²SCAN+rVV10, the best at each charge that the defect held. A relaxation stops, often at its first step in the second functional, once it is predicted to gain under 4 meV more in the first or 8 meV in the second, and that gain is counted. One that runs out of steps may have up to 50 meV left. The size correction (after Kumagai and Oba) uses a static permittivity of 11.3 to 12.2 by axis.", "Only the nearest neighbours are listed, so longer bonds may be left out.", "The remaining notes are on the crystal's structure and ground state.", "The gap in r²SCAN+rVV10 is typically 20 to 30% too narrow, by our tests."], "caution": "Some of these results are doubtful; see the notes after them.", "structure": {"cell": {"a": 13.186, "b": 6.044, "c": 6.004, "beta": 116.86}, "sites": [["Mg", "4c", 0.121, 0, 0.8629], ["Sn", "4c", 0.1242, 0.5105, 0.3777], ["As", "2a", 0, 0.2578, 0], ["As", "4c", 0.2502, 0.2579, 0.7533], ["P", "2b", 0, 0.7493, 0.5]], "relaxed_in": "r²SCAN+rVV10", "starting_structure": "a calculated one from the Open Quantum Materials Database"}, "values": {"host_band_gap_eV": 1.49, "stable_charges": [1, 0], "transition_levels": [{"charges": "+1/0", "above_valence_band_eV": 1.21, "below_conduction_band_eV": 0.28}], "formation_energy_with_fermi_level_at_valence_band_top_eV": {"+1": 0.19, "0": 1.4, "-1": 2.99}, "formation_energy_with_fermi_level_in_mid_gap_eV": 0.93, "growth_for_these_energies": {"favours_the_defect": "most", "chemical_potentials_from_elements_at_0_K_eV": {"Sb": 0.0, "Sn": -0.02}, "in_equilibrium_with": ["elemental Sb", "solid Sn₄As₃ from the Materials Project", "solid Mg₃P₂ from the Materials Project", "solid MgP₄ from the Materials Project", "solid MgSnAs₂ from the Materials Project"]}, "unpaired_electrons": {"+1": 0, "0": 1}, "capture_of_a_carrier": {"charge_before": 0, "captures": "hole", "zero_phonon_line_eV": 1.21, "relaxation_energy_eV": 0.21, "mean_phonon_energy_meV": 26, "huang_rhys_factor": 8.1, "classical_barrier_to_nonradiative_capture_eV": 1.21, "emission_peak_if_radiative_eV": 1.0, "emission_width_at_300_K_eV": 0.25}}, "ground_state": {"method": "r²SCAN+rVV10", "program": "our DFT code", "energy_above_hull_meV_per_atom": 2, "magnetic_order": "none"}, "notes_on_the_results": {"notes": ["Aligned by the mean electrostatic potential, HSE06's valence-band top lies 0.20 eV below r²SCAN+rVV10's, and its conduction-band bottom 0.11 eV above r²SCAN+rVV10's, whose gap is 1.17 eV with the supercell's settings. These values leave out spin–orbit coupling, which narrows the ground state's gap by 0.05 eV. Unless it is said below, a deep level stays put while those edges move, so its depth changes by that edge's shift.", "No negative state was found to be stable in the gap (though the crossing (0/−1) lies only 0.11 eV inside the conduction band).", "At a charge of +1, it has 1 P at 2.51 Å and 3 As at 2.61 Å, where Sn had 1 P at 2.53 Å and 3 As at 2.61 Å. At a charge of 0, with one unpaired electron and 81% of the atoms' spin on three As, one P and one Sb, it has 1 P at 2.60 Å and 3 As at 2.69 Å, where Sn had 1 P at 2.53 Å and 3 As at 2.61 Å.", "These energies put the crystal 2 meV per atom above its competing phases of other formulas, which is within the functional's error, so it is taken as level with them, which narrows the chemical potentials' range or fixes them.", "At a charge of 0 the defect can capture a hole from the valence-band top, which frees 1.21 eV. The atoms then move, by 2.7 amu^½ Å in mass-weighted distance, and give 0.21 eV to phonons, so the emission peaks at 1.00 eV. Of that relaxation, 0.03 eV is the correction for the cell's size, mostly for the ions' polarisation beyond it. The motion and its forces are only those within the cell. By the forces that set off that motion, the phonons' mean energy is 26 meV, and so the Huang–Rhys factor is 8.1. That makes the band 0.17 eV wide at half its height in the cold, and 0.25 eV at 300 K. The two states' parabolas cross 1.2 eV up, which is the classical barrier to capture without light. Any error in HSE06's gap passes into these energies. Stiff modes rule the phonons' mean energy, so the Huang–Rhys factor is a lower bound. In our tests in GaN, this method's emission peaks were 0.15 to 0.9 eV too low.", "These further numbers aren't settled. At a charge of 0 the search for a trapped electron found one that is bound by 0.37 eV, but only 21% of it lies on its leading atom. The distortion that traps the electron costs 0.23 eV, so that its light would peak at 0.89 eV."]}, "run_times": {"this_property": ["Our DFT code, r²SCAN single point, 2 runs (8 atoms): 10 s (50 k-points) and 17 s (200 k-points) on 4 vCPUs (AMD EPYC).", "Our DFT code, r²SCAN single point with band energies, 3 runs (8 atoms): from 8 s (50 k-points, bands at 5 k-points) to 20 s (50 k-points, bands at 106 k-points) on 4 vCPUs (AMD EPYC), summing to 47 s.", "Our DFT code, HSE06 single point with band energies (8 atoms, 75 k-points, bands at 3 k-points): 2.0 min on 16 vCPUs (AMD EPYC).", "Our DFT code, r²SCAN DFPT Γ-point phonons, permittivity and Born charges with their ground state (8 atoms, 120 k-points, 8×8×8 k-mesh for the density and further k-points of its own for the field's response): 2.8 min on 16 vCPUs (AMD EPYC).", "pydefect, finite-size charge corrections, 17 runs: 2 to 4 s each on 4 vCPUs (AMD EPYC), summing to 50 s.", "Its runs, timed or not, include those on the perfect crystal, and any on an element, but not those behind its hull of competing phases."]}}